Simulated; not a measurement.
{"fragment": "Al(acac)Cl2", "formula": "AlC5H7O2Cl2", "abbreviations": {"acac": "acetylacetonate, C5H7O2"}, "face": "Ni₂Al₃(10-11)", "about": "Part of a network of reactions for the thermal atomic layer deposition of Ni2Al3 on itself. The slab was cut from the crystal at rev-vdW-DF2's lattice (a = 4.023, c = 4.895 Å), and is 8.5 Å thick, with its lowest 56% of atoms held and Al outermost. In rev-vdW-DF2 it had the lowest surface energy of 27 endings of 9 low-index faces that aren't polar, each in its smallest cell, at chemical potentials midway between those of the film's equilibria with its two neighbouring solids. In rev-vdW-DF2's tests of this slab with Cl, CO and an adatom, a finer k-mesh than the energies' moved an energy of adsorption by up to 0.01 eV (0.9%), a wider cell (where the site was the same) by 0.01 eV (0.9%), and more held layers by 0.04 eV (2.9%), where the percentages are of those energies' mean size.", "method": "Plane-wave PAW DFT. rev-vdW-DF2 made the structures and vibrations, from starts that learned potentials proposed, and r²SCAN+rVV10, optB88-vdW and RPBE are single points on those structures. optB88-vdW is close kin to rev-vdW-DF2, so their agreement shows little, and RPBE has no dispersion, so it binds large fragments too weakly. A star marks what is adsorbed. Each fragment is alone in its cell on a clean face, where a film that grows is crowded and rough. Energies are electronic, with no zero-point energy unless they say so. The slab is Al96Ni48, with its lowest 80 atoms held, in a cell of 1.93 nm² by 27.5 Å, with a dipole correction. Its k-mesh is 2×2 shifted for structures and 3×3 for energies, which are extrapolated from a Gaussian smearing of 0.2 eV. Each energy had a search for lower electronic states. rev-vdW-DF2's also tested for a magnet, and the other methods have spin only where it found one. Free molecules and solids were relaxed in rev-vdW-DF2 too, in cells and meshes of their own, and each method has one cutoff for them and the slab. Atoms count as bonded within 1.22 times the sum of their covalent radii plus 0.1 Å, and hollows of different stacking aren't told apart. Wavenumbers are with the slab held still, so by the reduced mass the stretch of a bond to one of its atoms is too low, by up to about half where that atom is much the lighter.", "search": "The learned potential PET-MAD relaxed 112 starts, which were made by docking it at random sites. It then tried 96 changes to the lowest. Another learned potential relaxed 144 more starts. DFT relaxed 4 of the proposed structures.", "known_errors": ["Against 9 binding energies of H, O and small molecules on Ru, Rh and Ir, derived from measurements, the mean absolute error was 0.33 eV (29% of the mean size) in rev-vdW-DF2, 0.49 (43%) in r²SCAN+rVV10, 0.33 (29%) in optB88-vdW and 0.29 (25%) in RPBE. In rev-vdW-DF2, all of them were too strong. RPBE's error is mostly that of NH₃ and two alkanes, which it binds too weakly or not at all. In rev-vdW-DF2, 7 differences between them of over 0.2 eV (0.61 on average) were 25% off, and 100% had the right sign. So rev-vdW-DF2 missed our pass mark (0.2 eV and 25%, with differences under 50% off and 85% right in sign). Trends between faces are barely tested. No measured case had a halogen, a precursor or a large ligand, or was on Mo or a compound.", "In all 26 whole reactions that were checked against tabulated enthalpies (of metal halides, carbonyls and RuO₄), all four methods put the way from the gaseous precursor to the film too far uphill, by a mean 1.6 to 1.9 eV a molecule (47% to 57% of the mean size). Their spread doesn't show this error, and how it's shared among the steps is unknown.", "A random 75 early fragments were searched again, about three times as hard and from another seed. In rev-vdW-DF2 that found a state over 0.1 eV lower (3% of a mean formation energy) in 6 of them, by at most 0.8 eV. The larger ones among them had had about 50 to 65 starts on PET-MAD, where later ones have 112."], "first_starts_that_became_something_else_on_PET-MAD": {"Al(acac)Cl* + Cl*": 16, "Al(CH3C(O)CC(CH3)O)Cl2* + H*": 1}, "adsorption_energy_eV": {"reaction": "Al(acac)Cl2(g) → Al(acac)Cl2*", "rev-vdW-DF2": -2.85, "r²SCAN+rVV10": -3.06, "optB88-vdW": -2.95, "RPBE": -1.02, "range": "2.04 eV, 83% of their mean size (0.21 eV without RPBE)", "signs": "agree"}, "formation_energy_eV": {"reaction": "Al(solid) + 5 CH4(g) + 2 H2O(g) + 2 HCl(g) → Al(acac)Cl2* + 9.5 H2(g)", "rev-vdW-DF2": -1.75, "r²SCAN+rVV10": -1.49, "optB88-vdW": -2.28, "RPBE": 1.22, "range": "3.50 eV, 208% of their mean size (0.79 eV without RPBE)", "signs": "differ, but only by RPBE's"}, "desorption": {"about": "Whole, by detailed balance with an ideal gas, assuming that every collision sticks with no barrier, on 15 sites a nm². It may react sooner. The adsorbate's atoms vibrate harmonically on a rigid slab, with imaginary modes and those under 50 cm⁻¹ raised to that, which understates the entropy of what is loosely bound.", "°C": [200, 300, 400], "rev-vdW-DF2_zero_point_change_on_adsorbing_eV": -0.04, "free_energy_of_adsorption_at_10_Pa_eV": {"rev-vdW-DF2": [-1.34, -1.03, -0.71], "r²SCAN+rVV10": [-1.56, -1.24, -0.93], "optB88-vdW": [-1.45, -1.13, -0.82], "RPBE": [0.49, 0.8, 1.11]}, "log10_rate_constant_per_s": {"rev-vdW-DF2": [-10.5, -5.3, -1.7], "r²SCAN+rVV10": [-12.8, -7.2, -3.3], "optB88-vdW": [-11.7, -6.2, -2.4], "RPBE": [8.9, 10.8, 12.0], "range": [21.7, 18.0, 15.3], "range_without_RPBE": [2.3, 1.9, 1.6]}}, "in_rev-vdW-DF2": {"bonded": "Al to 3 Al; O to 1 Al (×2); C to 1 Al; Cl to 1 Al", "bonds_to_the_slab_Å": {"Al1–Al(s)": [2.84, 2.96, 2.98], "O7–Al(s)": [1.87], "C10–Al(s)": [2.16], "O15–Al(s)": [1.89], "Cl16–Al(s)": [2.29]}, "own_bonds_Å": {"C2–C6": 1.49, "Al1–O7": 1.94, "C6–O7": 1.4, "C6–C8": 1.37, "C8–C10": 1.47, "C10–C11": 1.52, "Al1–O15": 1.87, "C10–O15": 1.49, "Al1–Cl16": 2.51, "Al1–Cl17": 2.14}, "bader_charge_e": -2.32, "bader_charges_e": {"Al1": 1.91, "C2": 0.03, "C6": 0.34, "O7": -1.45, "C8": -0.1, "C10": -0.09, "C11": 0.04, "O15": -1.42, "Cl16": -0.87, "Cl17": -0.81}, "work_function_eV": {"clean": 3.88, "with_it": 4.15}, "largest_move_of_a_slab_atom_Å": 0.33, "wavenumbers_cm-1": "50 65 81 86 114 117 136 153 167 189 209 231 247 259 271 283 325 351 375 426 457 487 516 531 572 694 734 837 859 923 990 1001 1012 1046 1143 1170 1280 1348 1355 1404 1415 1424 1438 1559 2910 2914 2962 2979 2995 3028 3054", "poses_and_their_eV_above_it_on_the_structures_mesh": [["Al to 3 Al; O to 1 Al (×2); C to 1 Al; Cl to 1 Al", 0.0], ["C to 1 Al; O to 1 Al (×2); Cl to 1 Al", 0.03], ["O to 1 Al (×2); C to 1 Al; Cl to 1 Al", 0.03], ["C to 1 Al; O to 1 Al (×2); Cl to 1 Al", 0.05]], "structure_Å": "Al1 0.00 0.00 2.29; C2 3.08 -2.40 3.12; H3 3.95 -2.06 2.53; H4 3.03 -1.77 4.02; H5 3.26 -3.44 3.43; C6 1.80 -2.25 2.37; O7 1.62 -0.97 1.85; C8 0.76 -3.14 2.44; H9 0.97 -4.09 2.93; C10 -0.64 -2.95 2.04; C11 -1.61 -3.45 3.11; H12 -1.42 -4.52 3.32; H13 -1.50 -2.88 4.04; H14 -2.65 -3.36 2.75; O15 -0.97 -1.52 1.79; Cl16 -2.11 1.36 2.42; Cl17 0.36 0.17 4.40; Al(s) 0.81 1.82 0.10; Al(s) -1.30 -1.28 -0.06; Al(s) 1.49 -0.76 0.00; Al(s) -0.84 -3.95 0.14; Al(s) -1.90 1.44 0.14"}, "run_times": ["a search for a fragment's poses with the learned potential PET-MAD (161 atoms): 2,218 s on 16 vCPUs (Intel Xeon).", "relaxations with a learned potential, and not DFT (161 atoms): 36 s on one shared H100.", "rev-vdW-DF2 relaxation of a slab, 5 runs (144 to 161 atoms): 128 to 578 s each on 16 vCPUs (AMD EPYC, Intel Xeon).", "rev-vdW-DF2 single point on a slab, with a search for lower electronic states, 2 runs (144 atoms): 99 to 707 s each on 16 vCPUs (AMD EPYC, Intel Xeon).", "r²SCAN+rVV10 single point on a slab, with a search for lower electronic states, 2 runs (144 to 161 atoms): 380 to 694 s each on 16 vCPUs (Intel Xeon).", "optB88-vdW single point on a slab, with a search for lower electronic states, 2 runs (144 to 161 atoms): 102 to 138 s each on 16 vCPUs (AMD EPYC).", "RPBE single point on a slab, with a search for lower electronic states, 2 runs (144 to 161 atoms): 76 to 95 s each on 16 vCPUs (AMD EPYC).", "a run of the DFT code that needed more memory, 2 runs (161 atoms): 305 to 695 s each on 16 vCPUs (AMD EPYC, Intel Xeon).", "rev-vdW-DF2 single point on a slab, with a search for lower electronic states, 2 runs (161 atoms): 380 to 409 s each on 32 vCPUs (AMD EPYC).", "rev-vdW-DF2 force constants of an adsorbate by finite differences in the DFT code, 3 runs (161 atoms): 1,055 to 3,462 s each on 16 vCPUs (AMD EPYC, Intel Xeon)."]}